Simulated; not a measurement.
{"formula": "SiC", "space_group": "F-43m", "property": "a dopant's or impurity's charge states, levels and formation energy", "of": {"defect": "Ba on Si's site"}, "series": ["Guests on Si's site in SiC (F-43m)", "Ba on Si's site in different crystals"], "results": {"r²SCAN": {"method": {"name": "r²SCAN supercell at one k-point, searched from several starting structures in PBEsol, corrected for its size, and set against HSE06's band edges, with the energies of the states that are stable or nearly so from a larger supercell of 144 atoms", "program": "VASP 6.6.1 for the supercells and the alignment of the band edges, and our DFT code for the host's permittivities, gap in HSE06 and competing phases, with our own scripts for the search, the relaxations and the size correction", "known_error": "As it's run here, against 16 measured levels of s and p elements on a site (12 in Si or Ge), this method was 0.09 eV off on average, or 7% of the gap (34% at worst), where guessing mid-gap is 31% off. That passed our mark. It gave no value for 2 more. The tests of the method as it's run here weren't blind: the calculation, and our rules for which values count, were refined after results on those cases had been seen, though nothing was fitted to them. Formation energies were checked only for 8 interstitial 3d metals in Si, and were 0.43 eV (16%) from measured ones on average, and mostly too low.", "formation_energies": "They are VASP's, all raised by 0.05 eV, which is our DFT code's difference from it on single points at a charge of +1, each with its own elements. That is because VASP's PAW files here are lighter."}, "values": {"host_band_gap_in_HSE06_eV": 2.23, "stable_charges": [2, 1, 0, -1], "transition_levels": [{"charges": "+2/+1", "above_valence_band_eV": 0.98, "below_conduction_band_eV": 1.24}, {"charges": "+1/0", "above_valence_band_eV": 1.46, "below_conduction_band_eV": 0.76}, {"charges": "0/-1", "above_valence_band_eV": 1.9, "below_conduction_band_eV": 0.32}], "formation_energy_with_fermi_level_at_valence_band_top_eV": {"+3": 8.11, "+2": 7.14, "+1": 8.13, "0": 9.59, "-1": 11.49, "-2": 14.09}, "formation_energy_with_fermi_level_in_mid_gap_eV": 9.24, "growth_for_these_energies": {"favours_the_defect": "most", "chemical_potentials_from_elements_at_0_K_eV": {"Ba": -0.53, "Si": -0.52}, "in_equilibrium_with": ["solid BaC₆ from the Materials Project", "solid BaSi from the Materials Project"]}, "unpaired_electrons": {"+2": 4, "+1": 3, "0": 2, "-1": 1}, "capture_of_a_carrier": {"charge_before": 2, "captures": "electron", "zero_phonon_line_eV": 1.25, "relaxation_energy_eV": 0.41, "mean_phonon_energy_meV": 67, "huang_rhys_factor": 6.1, "classical_barrier_to_nonradiative_capture_eV": 0.43, "emission_peak_if_radiative_eV": 0.84, "emission_width_at_300_K_eV": 0.42}}, "bader_charges": {"method": "Bader's partition of r²SCAN's density in our DFT code, on VASP's structures and spins, in units of e. They are usually much smaller than formal charges.", "by_the_cell's_charge": {"+2": {"guest": 1.31, "atom_that_it_replaces": 2.89, "nearest_neighbours": [{"element": "C", "count": 4, "mean_charge": -2.28, "in_the_perfect_crystal": -2.89}]}, "+1": {"guest": 1.25, "atom_that_it_replaces": 2.89, "nearest_neighbours": [{"element": "C", "count": 4, "mean_charge": -2.4, "in_the_perfect_crystal": -2.89}]}, "0": {"guest": 1.21, "atom_that_it_replaces": 2.89, "nearest_neighbours": [{"element": "C", "count": 4, "mean_charge": -2.53, "in_the_perfect_crystal": -2.89}]}, "−1": {"guest": 1.17, "atom_that_it_replaces": 2.89, "nearest_neighbours": [{"element": "C", "count": 4, "mean_charge": -2.66, "in_the_perfect_crystal": -2.89}]}}}, "second_code": {"method": "Our DFT code repeated the stable states in r²SCAN as single points on VASP's structures and spins, with its own PAW files and its own energies of the elements. It then searched each for a lower electronic state, with the spin free and the atoms held. The structures, the band edges, any change in a larger supercell and any hydrogen-like estimate are taken from the first calculation, so those aren't checked.", "levels_above_valence_band": {"(+2/+1)": {"VASP_eV": 0.98, "dft_eV": 0.97, "difference_as_percent_of_the_gap": -0.7}, "(+1/0)": {"VASP_eV": 1.46, "dft_eV": 1.44, "difference_as_percent_of_the_gap": -0.9}, "(0/−1)": {"VASP_eV": 1.9, "dft_eV": 1.87, "difference_as_percent_of_the_gap": -1.5}}, "formation_energy_from_the_elements_in_mid_gap": {"VASP_eV": 9.18, "dft_eV": 9.23, "difference_as_percent": 0.5}, "search_by_charge": {"+2": "It found no state more than 0.05 eV lower.", "+1": "It found no state more than 0.05 eV lower.", "0": "It found no state more than 0.05 eV lower.", "−1": "It found no state more than 0.05 eV lower."}}}, "HSE06": {"method": {"name": "HSE06 supercell at one k-point, with the atoms relaxed from where r²SCAN left them after a search in PBEsol, and corrected for its size, with r²SCAN's changes of energy in a larger supercell of 144 atoms", "program": "Our DFT code, after the semilocal runs in VASP 6.6.1, with our own scripts for the search, the relaxations and the size correction", "known_error": "As it's run here, against 18 measured levels of s and p elements on a site (13 in Si or Ge), this method was 0.08 eV off on average, or 9% of the gap (36% at worst), and mostly too high, where guessing mid-gap is 32% off. That passed our mark. The tests of the method as it's run here weren't blind: the calculation, and our rules for which values count, were refined after results on those cases had been seen, though nothing was fitted to them."}, "values": {"host_band_gap_eV": 2.23, "stable_charges": [2, 1, 0, -1], "transition_levels": [{"charges": "+2/+1", "above_valence_band_eV": 0.79, "below_conduction_band_eV": 1.44}, {"charges": "+1/0", "above_valence_band_eV": 1.25, "below_conduction_band_eV": 0.98}, {"charges": "0/-1", "above_valence_band_eV": 1.77, "below_conduction_band_eV": 0.46}], "capture_of_a_carrier": {"charge_before": 2, "captures": "electron", "zero_phonon_line_eV": 1.44, "relaxation_energy_eV": 0.44, "mean_phonon_energy_meV": 68, "huang_rhys_factor": 6.5, "classical_barrier_to_nonradiative_capture_eV": 0.57, "emission_peak_if_radiative_eV": 1.0, "emission_width_at_300_K_eV": 0.44}}}, "DD-RSH-CAM": {"method": {"name": "DD-RSH-CAM supercell at one k-point, with the atoms relaxed from where r²SCAN left them after a search in PBEsol, and also from where the other hybrid did, and corrected for its size, with r²SCAN's changes of energy in a larger supercell of 144 atoms", "program": "Our DFT code, after the semilocal runs in VASP 6.6.1, with our own scripts for the search, the relaxations and the size correction", "known_error": "As it's run here, against 16 measured levels of s and p elements on a site (13 in Si or Ge), this method was 0.10 eV off on average, or 10% of the gap (42% at worst), and mostly too high, where guessing mid-gap is 31% off. That passed our mark. It gave no value for 2 more. The tests of the method as it's run here weren't blind: the calculation, and our rules for which values count, were refined after results on those cases had been seen, though nothing was fitted to them."}, "values": {"host_band_gap_eV": 2.44, "stable_charges": [2, 1, 0, -1], "transition_levels": [{"charges": "+2/+1", "above_valence_band_eV": 0.97, "below_conduction_band_eV": 1.48}, {"charges": "+1/0", "above_valence_band_eV": 1.47, "below_conduction_band_eV": 0.98}, {"charges": "0/-1", "above_valence_band_eV": 1.92, "below_conduction_band_eV": 0.52}], "capture_of_a_carrier": {"charge_before": 0, "captures": "hole", "zero_phonon_line_eV": 1.47, "relaxation_energy_eV": 0.45, "mean_phonon_energy_meV": 73, "huang_rhys_factor": 6.2, "classical_barrier_to_nonradiative_capture_eV": 0.56, "emission_peak_if_radiative_eV": 1.01, "emission_width_at_300_K_eV": 0.46}}}}, "agreement": "The functionals r²SCAN, HSE06 and DD-RSH-CAM agree that this defect can turn positive (a donor level) or negative (an acceptor level), and that it is stable at a charge of +2, +1, 0 and −1. A level counts here however deep it is, and needn't dope the crystal. Of the levels that can be compared, (+2/+1) differs most: r²SCAN, HSE06 and DD-RSH-CAM put it 44%, 35% and 40% of the way up their gaps, and differ by 9% of the gap. These results aren't independent: the hybrids start from r²SCAN's structures and spins, or from each other's, and try no other charge, and r²SCAN takes HSE06's band edges. At a charge of 0 their spins differ, with a net moment of 2 μB in r²SCAN, 0 μB in HSE06 and 2 μB in DD-RSH-CAM.", "formation_energy_from_the_elements_in_mid_gap": {"about": "The guest comes from its element at 0 K, and any atom that it replaces returns to its own, so no compound limits their chemical potentials. The Fermi level is in the middle of HSE06's gap, and each method has its own lowest charge there. The elements have r²SCAN's structures and magnetic orders in each method, but for weak moments and moves worth under 0.05 eV, and any change that r²SCAN found in a larger supercell is added in each. Unless it's noted otherwise, the r²SCAN and rev-vdW-DF2 values are VASP's, shifted by our DFT code's difference from it on single points in r²SCAN. The HSE06 value comes from the same code and supercells as its levels, with no dispersion forces. The rev-vdW-DF2 value comes from single points in VASP on r²SCAN's structures and spins, at each charge within 0.5 eV of the lowest in r²SCAN. HSE06's and rev-vdW-DF2's formation energies haven't been checked against measurements.", "r²SCAN": {"program": "VASP, shifted towards our DFT code", "charge": 1, "energy_eV": 9.23}, "HSE06": {"program": "our DFT code", "charge": 1, "energy_eV": 9.66, "by_charge_with_fermi_level_at_valence_band_top_eV": {"+2": 7.76, "+1": 8.55, "0": 9.8, "−1": 11.57}}, "rev-vdW-DF2": {"program": "VASP, shifted towards our DFT code", "charge": 1, "energy_eV": 9.32}, "agreement": {"on_the_sign": "they agree", "spread_eV": 0.43, "spread_as_percent_of_the_mean_size": 5}}, "explaining_quantities": {"about": "These are for the first supercell, and the charges that came out stable, except those whose energy is only an estimate. Each functional relaxes from the last one's structure, and stops once it's predicted to gain under 8 meV more (16 in r²SCAN, after its first step), so distances may be a few hundredths of an Å off its own minimum, or still the last one's. One k-point can split bonds that should be equal, by as much as 6% for a soft centre in a narrow gap, and so a splitting of that size doesn't show a real distortion. A guest's move off its site may be false too. Orbitals are Kohn–Sham ones at the supercell's one k-point, which misses the band edges, and count from that functional's own valence-band top with no correction for the cell's charge, so they aren't transition levels. The nearest atoms needn't all be bonded.", "host_band_edges_on_r²SCAN's_structure_with_the_mean_potentials_aligned": {"r²SCAN": {"valence_band_top_eV": 0.0, "conduction_band_bottom_eV": 1.72}, "HSE06": {"valence_band_top_eV": -0.49, "conduction_band_bottom_eV": 1.74}}, "host_static_permittivity_in_r²SCAN_principal_values": [9.9, 9.9, 9.9], "r²SCAN": {"moments_and_shares": "within VASP's atomic spheres", "nearest_atoms_of_the_replaced_atom_Å": {"C": [1.89, 1.89, 1.89, 1.89]}, "by_charge": {"+2": {"nearest_atoms_Å": {"C": [2.39, 2.39, 2.39, 2.39]}, "guest_off_its_site_Å": 0.01, "largest_move_of_a_host_atom_Å": 0.52, "the_cell's_moment_μB": 4, "moment_on_the_guest_μB": 0.23, "highest_filled_orbital": {"eV": -0.15, "percent_on_the_guest": 5}, "lowest_empty_orbital": {"eV": 1.28, "percent_on_the_guest": 12}}, "+1": {"nearest_atoms_Å": {"C": [2.37, 2.38, 2.38, 2.41]}, "guest_off_its_site_Å": 0.16, "largest_move_of_a_host_atom_Å": 0.55, "the_cell's_moment_μB": 3, "moment_on_the_guest_μB": 0.18, "highest_filled_orbital": {"eV": 0.65, "percent_on_the_guest": 14}, "lowest_empty_orbital": {"eV": 1.44, "percent_on_the_guest": 12}}, "0": {"nearest_atoms_Å": {"C": [2.36, 2.37, 2.37, 2.4]}, "guest_off_its_site_Å": 0.16, "largest_move_of_a_host_atom_Å": 0.57, "the_cell's_moment_μB": 2, "moment_on_the_guest_μB": 0.13, "highest_filled_orbital": {"eV": 0.88, "percent_on_the_guest": 12}, "lowest_empty_orbital": {"eV": 1.64, "percent_on_the_guest": 16}}, "-1": {"nearest_atoms_Å": {"C": [2.32, 2.38, 2.4, 2.4]}, "guest_off_its_site_Å": 0.24, "largest_move_of_a_host_atom_Å": 0.67, "the_cell's_moment_μB": 1, "moment_on_the_guest_μB": 0.08, "highest_filled_orbital": {"eV": 1.13, "percent_on_the_guest": 15}, "lowest_empty_orbital": {"eV": 1.97, "percent_on_the_guest": 20}}}}, "HSE06": {"moments_and_shares": "Hirshfeld's and Voronoi's, in our DFT code", "nearest_atoms_of_the_replaced_atom_Å": {"C": [1.89, 1.89, 1.89, 1.89]}, "by_charge": {"+2": {"nearest_atoms_Å": {"C": [2.38, 2.39, 2.39, 2.39]}, "guest_off_its_site_Å": 0.01, "largest_move_of_a_host_atom_Å": 0.51, "the_cell's_moment_μB": 4, "moment_on_the_guest_μB": 0.53, "highest_filled_orbital": {"eV": -0.16, "percent_on_the_guest": 4}, "lowest_empty_orbital": {"eV": 1.82, "percent_on_the_guest": 8}}, "+1": {"nearest_atoms_Å": {"C": [2.37, 2.37, 2.37, 2.4]}, "guest_off_its_site_Å": 0.16, "largest_move_of_a_host_atom_Å": 0.54, "the_cell's_moment_μB": 3, "moment_on_the_guest_μB": 0.4, "highest_filled_orbital": {"eV": 0.67, "percent_on_the_guest": 10}, "lowest_empty_orbital": {"eV": 1.98, "percent_on_the_guest": 8}}, "0": {"nearest_atoms_Å": {"C": [2.32, 2.33, 2.42, 2.42]}, "guest_off_its_site_Å": 0.3, "largest_move_of_a_host_atom_Å": 0.62, "the_cell's_moment_μB": 0, "highest_filled_orbital": {"eV": 0.84, "percent_on_the_guest": 9}, "lowest_empty_orbital": {"eV": 2.31, "percent_on_the_guest": 12}}, "-1": {"nearest_atoms_Å": {"C": [2.32, 2.38, 2.39, 2.39]}, "guest_off_its_site_Å": 0.24, "largest_move_of_a_host_atom_Å": 0.67, "the_cell's_moment_μB": 1, "moment_on_the_guest_μB": 0.15, "highest_filled_orbital": {"eV": 1.12, "percent_on_the_guest": 10}, "lowest_empty_orbital": {"eV": 2.5, "percent_on_the_guest": 12}}}}, "DD-RSH-CAM": {"moments_and_shares": "Hirshfeld's and Voronoi's, in our DFT code", "nearest_atoms_of_the_replaced_atom_Å": {"C": [1.89, 1.89, 1.89, 1.89]}, "by_charge": {"+2": {"nearest_atoms_Å": {"C": [2.39, 2.39, 2.39, 2.39]}, "guest_off_its_site_Å": 0.01, "largest_move_of_a_host_atom_Å": 0.51, "the_cell's_moment_μB": 4, "moment_on_the_guest_μB": 0.53, "highest_filled_orbital": {"eV": -0.18, "percent_on_the_guest": 4}, "lowest_empty_orbital": {"eV": 2.15, "percent_on_the_guest": 9}}, "+1": {"nearest_atoms_Å": {"C": [2.37, 2.37, 2.38, 2.4]}, "guest_off_its_site_Å": 0.16, "largest_move_of_a_host_atom_Å": 0.54, "the_cell's_moment_μB": 3, "moment_on_the_guest_μB": 0.4, "highest_filled_orbital": {"eV": 0.67, "percent_on_the_guest": 10}, "lowest_empty_orbital": {"eV": 2.32, "percent_on_the_guest": 8}}, "0": {"nearest_atoms_Å": {"C": [2.36, 2.36, 2.38, 2.4]}, "guest_off_its_site_Å": 0.18, "largest_move_of_a_host_atom_Å": 0.58, "the_cell's_moment_μB": 2, "moment_on_the_guest_μB": 0.28, "highest_filled_orbital": {"eV": 0.86, "percent_on_the_guest": 8}, "lowest_empty_orbital": {"eV": 2.57, "percent_on_the_guest": 10}}, "-1": {"nearest_atoms_Å": {"C": [2.32, 2.38, 2.39, 2.39]}, "guest_off_its_site_Å": 0.23, "largest_move_of_a_host_atom_Å": 0.67, "the_cell's_moment_μB": 1, "moment_on_the_guest_μB": 0.15, "highest_filled_orbital": {"eV": 1.12, "percent_on_the_guest": 10}, "lowest_empty_orbital": {"eV": 2.82, "percent_on_the_guest": 12}}}}}, "structure": {"host": {"relaxed_in": "r²SCAN", "relaxed_by": "our DFT code", "cell": {"a": 4.357}, "sites": [["Si", "4a", 0, 0, 0], ["C", "4c", 0.25, 0.25, 0.25]], "starting_structure": "a measured one from the Crystallography Open Database"}, "defect_in_r²SCAN": {"supercell_vectors_Å": [[0.0, -4.357, 8.713], [8.713, 0.0, 4.357], [-4.357, 8.713, 0.0]], "the_16_nearest_atoms_from_the_guest_by_charge_Å": {"+2": [["C", -1.37, -1.39, 1.39], ["C", 1.39, -1.39, -1.37], ["C", -1.38, 1.38, -1.38], ["C", 1.39, 1.37, 1.38], ["Si", -2.24, 0.0, 2.26], ["Si", 0.0, -2.26, -2.25], ["Si", -2.26, -2.26, 0.01], ["Si", -2.25, 2.26, 0.01], ["Si", -2.26, -0.01, -2.25], ["Si", 0.01, 2.26, 2.26], ["Si", 2.27, 2.25, 0.0], ["Si", 0.01, 2.25, -2.27], ["Si", 2.26, -0.01, -2.26], ["Si", 0.01, -2.27, 2.27], ["Si", 2.27, -2.27, 0.01], ["Si", 2.28, -0.01, 2.27]], "+1": [["C", -1.48, -1.32, 1.31], ["C", 1.31, -1.31, -1.49], ["C", 1.33, 1.49, 1.3], ["C", -1.38, 1.39, -1.41], ["Si", -0.08, -2.18, 2.17], ["Si", 2.19, 0.08, 2.16], ["Si", 2.18, -2.18, -0.1], ["Si", -2.34, 0.1, 2.15], ["Si", -0.08, 2.36, 2.14], ["Si", -2.35, -2.16, -0.1], ["Si", 2.17, 2.35, -0.12], ["Si", -0.09, -2.16, -2.36], ["Si", 2.16, 0.09, -2.37], ["Si", -2.3, 2.31, -0.15], ["Si", -2.31, 0.13, -2.32], ["Si", -0.13, 2.3, -2.33]], "0": [["C", -1.35, -1.27, 1.46], ["C", 1.47, -1.26, -1.37], ["C", -1.28, 1.5, -1.32], ["C", 1.37, 1.45, 1.33], ["Si", -2.22, -2.1, 0.05], ["Si", 0.05, -2.11, -2.23], ["Si", -2.19, 0.2, -2.2], ["Si", 0.06, -2.11, 2.31], ["Si", 2.32, -2.11, 0.03], ["Si", -2.19, 0.16, 2.29], ["Si", 2.28, 0.2, 2.25], ["Si", 2.3, 0.15, -2.23], ["Si", -2.16, 2.4, -0.01], ["Si", 0.02, 2.38, -2.2], ["Si", 0.1, 2.38, 2.23], ["Si", 2.26, 2.37, 0.06]], "-1": [["C", -1.31, 1.34, -1.36], ["C", -1.15, -1.48, 1.47], ["C", 1.5, 1.18, 1.45], ["C", 1.49, -1.47, -1.18], ["Si", -2.11, 2.16, 0.1], ["Si", -2.12, -0.11, -2.15], ["Si", 0.14, 2.14, -2.17], ["Si", -2.05, -0.17, 2.35], ["Si", -2.06, -2.35, 0.18], ["Si", 0.21, 2.09, 2.34], ["Si", 0.2, -2.35, -2.08], ["Si", 2.38, 2.08, 0.16], ["Si", 2.37, -0.19, -2.1], ["Si", 0.14, -2.36, 2.35], ["Si", 2.39, -0.1, 2.34], ["Si", 2.38, -2.36, 0.09]]}}}, "notes": {"on all the methods": ["Charges from +4 to −2 were calculated, in a supercell of 72 atoms whose images lie 9.7 Å apart. There, at one mean-value k-point, away from Γ, VASP relaxed 52 defect structures with PBEsol, and then, with r²SCAN, the best at each charge that the defect held. A relaxation stops, often at its first step in the second functional, once it is predicted to gain under 4 meV more in the first or 8 meV in the second (16 after its first step), and that gain is counted. One that runs out of steps may have up to 50 meV left. The size correction (after Kumagai and Oba) uses a static permittivity of 9.9. Of the structures in PBEsol, 20 began from random distortions, at charges of +2, +1, 0, −1 and −2. Where PBEsol left other forms near the best there, the lowest few were relaxed in r²SCAN too. Last, two in PBEsol began from the best structure of a nearby charge. That stage found no clearly lower state that is counted.", "Only the nearest neighbours are listed, so longer bonds may be left out.", "Every value leaves out spin–orbit coupling, which in r²SCAN hardly changes the host's gap.", "The host was relaxed with its symmetry kept. On a coarser k-mesh that both codes took, VASP's gap with the supercell's PAW files differs from our DFT code's in HSE06 by +0.004 eV (+0.2%), and in DD-RSH-CAM by +0.025 eV (+1.0%).", "DD-RSH-CAM's share of exact exchange comes from the electronic permittivity in r²SCAN, and wasn't made self-consistent. Fitted to the screening in the random-phase approximation on r²SCAN's bands, its inverse range is 1.45 Å⁻¹.", "The search can still miss a lower structure. In 91 settled defects of a random sample, twelve further random starting structures at each charge that they held lowered the least energy at some Fermi level by over 0.1 eV in 11, in r²SCAN's first supercell. The median of those falls was 0.4 eV (17% of the gap), and the largest 1.9 eV. Counting unstable charges too, 27 of 424 states fell by over 0.1 eV. This record's values include no such further random structures.", "To scale any error here, 0.1 eV is 4.5% of this crystal's gap in HSE06. The tests and other runs of ours that the methods' notes cite mostly used earlier builds of the programs."], "on r²SCAN": ["Aligned by the mean electrostatic potential, HSE06's valence-band top lies 0.49 eV below r²SCAN's, and its conduction-band bottom 0.01 eV above r²SCAN's, whose gap is 1.72 eV with the supercell's settings. Unless it is said below, a deep level stays put while those edges move, so its depth changes by that edge's shift.", "With r²SCAN, VASP also relaxed the states that are stable or nearly so in a larger supercell, of 144 atoms whose images lie 12.7 Å apart, and corrected them likewise. That changed their energies by −0.05 eV at +2, +0.04 eV at +1, +0.06 eV at 0 and +0.03 eV at −1. The results include those changes, while the structures and the relaxation that follows a capture are the first cell's. Any other charge takes the change of the nearest one that was repeated. Counting from the valence-band top, the first cell alone gave (+2/+1) at 0.90 eV; (+1/0) at 1.44 eV; (0/−1) at 1.94 eV.", "At a charge of −1, with one unpaired electron and 55% of the atoms' spin on one C, it has 4 C at 2.32 to 2.40 Å, where Si had 4 C at 1.89 Å. At a charge of 0, with two unpaired electrons and 63% of the atoms' spin on two C, it has 4 C at 2.36 to 2.40 Å, where Si had 4 C at 1.89 Å. At a charge of +1, with three unpaired electrons and 74% of the atoms' spin on three C and one Ba, it has 4 C at 2.37 to 2.41 Å, where Si had 4 C at 1.89 Å. At a charge of +2, with four unpaired electrons and 73% of the atoms' spin on four C and one Ba, it has 4 C at 2.39 Å, where Si had 4 C at 1.89 Å.", "At a charge of +2 the defect can capture an electron from the conduction-band bottom, which frees 1.25 eV. The atoms then move, by 2.1 amu^½ Å in mass-weighted distance, and give 0.41 eV to phonons, so the emission peaks at 0.84 eV. Of that relaxation, 0.11 eV is the correction for the cell's size, mostly for the ions' polarisation beyond it. The motion and its forces are only those within the cell. By the forces that set off that motion, the phonons' mean energy is 67 meV, and so the Huang–Rhys factor is 6.1. That makes the band 0.39 eV wide at half its height in the cold, and 0.42 eV at 300 K. The two states' parabolas cross 0.43 eV up, which is the classical barrier to capture without light. Any error in HSE06's gap passes into these energies. Stiff modes rule the phonons' mean energy, so the Huang–Rhys factor is a lower bound. In our tests of an earlier version of this method in GaN, emission peaks were 0.15 to 0.9 eV too low, or 4 to 26% of its gap.", "With the Fermi level at the valence-band top, the formation energy is 11.92 eV at a charge of +4. By these runs that charge is never stable, and in a larger cell the defect may not keep it.", "The supercell's shape and volume were held, and the strain around this Ba reaches its images, so the formation energies may be too high or too low.", "At a charge of +3, where it isn't stable, the last carriers may be the band's own, which only so small a cell holds near the defect. The size correction reaches 2.2 eV in the first supercell, so the energy at a charge of +3 is less sure.", "The chemical potentials rest on energies at 0 K in r²SCAN, by our DFT code, of the elements, the host and any competing phases, each relaxed within its symmetry and searched for lower magnetic states in small cells. Those phases were picked from lists of known and predicted crystals by earlier calculations and learned potentials' estimates, so one may have been missed. Unmeasured cells that seem to be only the host with a little of the guest weren't counted.", "The potentials depend on a compound of which our lists have no measured structure. If it isn't really so stable, the defect would usually cost less."], "on HSE06": ["Our DFT code then relaxed the perfect cell and nine of the defect's structures in HSE06, on the same lattice. The perfect cell's atoms hardly moved. The valence-band top is the perfect cell's highest level, moved by HSE06's step from its k-point to the true top, and the gap of 2.2 eV is HSE06's by our DFT code.", "At each structure's end our DFT code searched for a lower electronic state, with the net spin free. The atoms were held in that search, so it can miss a state that is lower only once they have moved. At a charge of +4 the state that counts is that search's, with opposed moments and no net spin, and lies 0.25 eV below the state with no net spin from which the search began, which is part of its gain on relaxing. At a charge of 0 the state that counts is that search's, with opposed moments and no net spin, and lies 0.17 eV below the state with no net spin from which the search began, which is part of its gain on relaxing.", "With r²SCAN, VASP also relaxed the states that are stable or nearly so in a larger supercell, of 144 atoms whose images lie 12.7 Å apart, and corrected them likewise. That changed their energies by −0.05 eV at +2, +0.04 eV at +1, +0.06 eV at 0 and +0.03 eV at −1. HSE06 wasn't run in that cell, and its energies at those charges are given the same changes. Any other charge takes the change of the nearest one that was repeated.", "As the Fermi level rises through the gap, the defect's charge goes from +2 to +1, then 0, then −1. (+2/+1) lies 0.79 eV above the valence-band top and 1.44 eV below the conduction-band bottom. (+1/0) lies 1.25 eV above the valence-band top and 0.98 eV below the conduction-band bottom. (0/−1) lies 1.77 eV above the valence-band top and 0.46 eV below the conduction-band bottom.", "Counting from the valence-band top, the study from r²SCAN's energies, in the same gap, has (+2/+1) at 0.98 eV; (+1/0) at 1.46 eV; (0/−1) at 1.90 eV.", "At a charge of −1, with one unpaired electron and 46% of the atoms' spin on one C, it has 4 C at 2.32 to 2.39 Å, where Si had 4 C at 1.89 Å. At a charge of 0, it has 4 C at 2.32 to 2.42 Å, where Si had 4 C at 1.89 Å, and lies 0.3 Å off the site. At a charge of +1, with three unpaired electrons and 65% of the atoms' spin on three C and one Ba, it has 4 C at 2.37 to 2.40 Å, where Si had 4 C at 1.89 Å. At a charge of +2, with four unpaired electrons and 65% of the atoms' spin on one Ba and four C, it has 4 C at 2.39 Å, where Si had 4 C at 1.89 Å.", "The defect's own relaxation in HSE06 gained 0.29 eV at +4, 0.04 eV at +3, 0.00 eV at +2, 0.01 eV at +1, 0.20 eV at 0, 0.01 eV at −1 and 0.00 eV at −2.", "At a charge of +2 the defect can capture an electron from the conduction-band bottom, which frees 1.44 eV. The atoms then move, by 2.1 amu^½ Å in mass-weighted distance, and give 0.44 eV to phonons, so the emission peaks at 1.00 eV. Of that relaxation, 0.12 eV is the correction for the cell's size, mostly for the ions' polarisation beyond it. The motion and its forces are only those within the cell. By the forces that set off that motion, the phonons' mean energy is 68 meV, and so the Huang–Rhys factor is 6.5. That makes the band 0.41 eV wide at half its height in the cold, and 0.44 eV at 300 K. The two states' parabolas cross 0.57 eV up, which is the classical barrier to capture without light. Any error in HSE06's gap passes into these energies. Stiff modes rule the phonons' mean energy, so the Huang–Rhys factor is a lower bound. This hybrid's light, as it's calculated here, wasn't checked against measurement.", "The search can miss holes that are trapped on separate anions, and the hybrid was given a further start for them only where its notes say so, on one choice of atoms. So a state with several holes may lie lower than any here, by some tenths of an eV or more, which would move or add levels on the valence band's side.", "This Ba has no valence electron left to give once the defect's charge is −2, so at 0 the further holes are on the host's atoms."], "on DD-RSH-CAM": ["Our DFT code then relaxed the perfect cell and ten of the defect's structures in DD-RSH-CAM, on the same lattice. The perfect cell's atoms hardly moved. The valence-band top is the perfect cell's highest level, moved by DD-RSH-CAM's step from its k-point to the true top, and the gap of 2.4 eV is DD-RSH-CAM's by our DFT code. DD-RSH-CAM's share of exact exchange falls from 100% at short range to 15% at long range, which is the inverse of the crystal's electronic permittivity, and is half way between at 0.3 Å.", "At each structure's end our DFT code searched for a lower electronic state, with the net spin free. The atoms were held in that search, so it can miss a state that is lower only once they have moved. At a charge of +4 the state that counts is that search's, with opposed moments and no net spin, and lies 0.29 eV below the state with no net spin from which the search began, which is part of its gain on relaxing.", "At a charge of 0 the defect was also relaxed from the structure and spin that it has in HSE06, which gave no clearly lower state that it holds tightly.", "With r²SCAN, VASP also relaxed the states that are stable or nearly so in a larger supercell, of 144 atoms whose images lie 12.7 Å apart, and corrected them likewise. That changed their energies by −0.05 eV at +2, +0.04 eV at +1, +0.06 eV at 0 and +0.03 eV at −1. DD-RSH-CAM wasn't run in that cell, and its energies at those charges are given the same changes. Any other charge takes the change of the nearest one that was repeated.", "As the Fermi level rises through the gap, the defect's charge goes from +2 to +1, then 0, then −1. (+2/+1) lies 0.97 eV above the valence-band top and 1.48 eV below the conduction-band bottom. (+1/0) lies 1.47 eV above the valence-band top and 0.98 eV below the conduction-band bottom. (0/−1) lies 1.92 eV above the valence-band top and 0.52 eV below the conduction-band bottom.", "Counting from the valence-band top, the study from r²SCAN's energies, in HSE06's gap of 2.2 eV, has (+2/+1) at 0.98 eV; (+1/0) at 1.46 eV; (0/−1) at 1.90 eV. That puts (+2/+1) 1.25 eV, (+1/0) 0.76 eV and (0/−1) 0.32 eV below HSE06's conduction-band bottom.", "At a charge of −1, with one unpaired electron and 46% of the atoms' spin on one C, it has 4 C at 2.32 to 2.39 Å, where Si had 4 C at 1.89 Å. At a charge of 0, with two unpaired electrons and 66% of the atoms' spin on two C and one Ba, it has 4 C at 2.36 to 2.40 Å, where Si had 4 C at 1.89 Å. At a charge of +1, with three unpaired electrons and 66% of the atoms' spin on three C and one Ba, it has 4 C at 2.37 to 2.40 Å, where Si had 4 C at 1.89 Å. At a charge of +2, with four unpaired electrons and 65% of the atoms' spin on one Ba and four C, it has 4 C at 2.39 Å, where Si had 4 C at 1.89 Å.", "The defect's own relaxation in DD-RSH-CAM gained 0.32 eV at +4, 0.05 eV at +3, 0.00 eV at +2, 0.01 eV at +1, 0.01 eV at 0, 0.01 eV at −1 and 0.00 eV at −2.", "At a charge of 0 the defect can capture a hole from the valence-band top, which frees 1.47 eV. The atoms then move, by 1.8 amu^½ Å in mass-weighted distance, and give 0.45 eV to phonons, so the emission peaks at 1.01 eV. Of that relaxation, 0.11 eV is the correction for the cell's size, mostly for the ions' polarisation beyond it. The motion and its forces are only those within the cell. By the forces that set off that motion, the phonons' mean energy is 73 meV, and so the Huang–Rhys factor is 6.2. That makes the band 0.43 eV wide at half its height in the cold, and 0.46 eV at 300 K. The two states' parabolas cross 0.56 eV up, which is the classical barrier to capture without light. Any error in DD-RSH-CAM's gap passes into these energies. Stiff modes rule the phonons' mean energy, so the Huang–Rhys factor is a lower bound. This hybrid's light, as it's calculated here, wasn't checked against measurement.", "The search can miss holes that are trapped on separate anions, and the hybrid was given a further start for them only where its notes say so, on one choice of atoms. So a state with several holes may lie lower than any here, by some tenths of an eV or more, which would move or add levels on the valence band's side."]}, "run_times": ["HSE06 single point, with a search for lower states, in our DFT code (72 atoms): 85 s on 8 vCPUs (AMD EPYC).", "HSE06 relaxation, with a search for lower states, in our DFT code, 2 runs (72 atoms): 34 to 283 s each on 8 vCPUs (AMD EPYC).", "HSE06 band edges of the host in our DFT code (2 atoms): 5 s on 16 vCPUs (AMD EPYC).", "HSE06 relaxation, with a search for lower states, in our DFT code, 9 runs (72 atoms): 11 to 32 s each on one H200.", "DD-RSH-CAM single point, with a search for lower states, in our DFT code (72 atoms): 107 s on 8 vCPUs (AMD EPYC).", "DD-RSH-CAM relaxation, with a search for lower states, in our DFT code, 2 runs (72 atoms): 48 to 1,729 s each on 8 vCPUs (AMD EPYC, Intel Xeon).", "DD-RSH-CAM band edges of the host in our DFT code (2 atoms): 7 s on 16 vCPUs (AMD EPYC).", "DD-RSH-CAM relaxation, with a search for lower states, in our DFT code, 10 runs (72 atoms): 17 to 41 s each on one H200.", "HSE06 single point, with a search for lower states, in our DFT code (72 atoms): 13 s on one H200.", "DD-RSH-CAM single point, with a search for lower states, in our DFT code (72 atoms): 22 s on one H200.", "HSE06 single point of a reference in our DFT code, 2 runs (1 to 2 atoms): 7 to 29 s each on 8 vCPUs (AMD EPYC, Intel Xeon).", "r²SCAN single point, with a search for lower states, in our DFT code, 5 runs (72 atoms): 36 to 97 s each on 8 vCPUs (AMD EPYC, Intel Xeon).", "r²SCAN single point of a reference in our DFT code, 2 runs (1 to 2 atoms): 2 to 6 s each on 8 vCPUs (AMD EPYC, Intel Xeon)."]}